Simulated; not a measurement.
{"material": "amorphous SiO₂/largely crystalline HfO₂ with an oxide layer of 75% Zr and 25% Al", "family": "dipole layers between amorphous silica and largely crystalline hafnia", "design": {"dopant": "Zr", "codopant": "Al", "share": 25}, "added_cations_1e14_per_cm2": {"Al": 1.81, "Zr": 5.44}, "method": "Learned potentials made this structure. NEP89 quenched the two films, and PET-MAD relaxed them, and then, with every mass set to 25 u, melted the middle of the stack at 5000 K, held it at 3200 K for 4.5 ps, cooled it to 1400 K in 9 ps and then to 100 K, and relaxed it. r²SCAN at 500 eV (PAW, Γ point, dipole correction) then relaxed it for up to 12 steps, towards 0.12 eV/Å. Atoms tagged 0 stayed where the potentials put them, and those tagged 2 moved as one body. The undoped stacks' and crystalline oxides' values were calculated beforehand in the DFT code, with the same PAW files. A threshold shift is the vacuum step of a blank, which is the same stack with a layer of HfO₂, less this stack's.", "check_against_measurements": "This method missed its check: for six elements, differences between mean shifts were 0.32 V off, where 0.25 was allowed and predicting no change gives 0.44. That supports a large change's direction, and not its size. The other quantities are unchecked. Measured with Al alone, in other stacks: +40 mV for each 10¹⁴/cm² (Suarez-Segovia et al., IEEE Electron Device Letters), and +0.12 V for 0.56 nm of its oxide (Zheng et al., IEEE Transactions on Electron Devices, 2022). No measured shift was compared for Zr.", "limits": "There is no silicon channel, gate metal or fixed charge, and the layer was put at the interface by hand. The potentials have no explicit long-range electrostatics. PET-MAD's energies favour large dipoles more than r²SCAN's do, so it probably exaggerates differences between layers. The slab's free faces can set its gap. The melt's height is fixed by an assumed volume for each oxide, which the added thickness mostly repeats.", "note": "This is one small glass. Its step scatters from glass to glass by 0.6 to 1.2 V, depending on the layer, so only the mean of many is a prediction. A state's shares are as the DFT code divides it among the atoms, and another division would give other shares.", "zero_of_the_shifts": "The blank only adds HfO₂ to HfO₂, which should shift nothing, yet its vacuum step lies 0.26 ± 0.05 V from that of the stack with no layer, for an unknown cause. So the zero of these shifts is unsure by about that much, and those from the blank were mostly more negative than the measured ones. This layer's mean shift is negative from the blank and positive from the stack with no layer, so the calculation doesn't show which way it moves a threshold.", "threshold_shift_of_all_cells_V": {"mean": -0.049, "standard_error": 0.066, "cells": 128, "mean_from_the_stack_with_no_layer": 0.216}, "r2SCAN": {"vacuum_step_hafnia_less_silica_eV": 0.257, "slab_gap_eV": 3.335, "highest_filled_state_shares": {"O": 0.96, "Si": 0.0, "Hf": 0.04, "Zr": 0.0, "Al": 0.0}, "lowest_empty_state_shares": {"O": 0.59, "Si": 0.39, "Hf": 0.0, "Zr": 0.01, "Al": 0.01}, "threshold_shift_V": -1.546, "largest_force_left_eV_per_angstrom": 0.117, "dopants": {"Al": {"effective_coordination_number": 3.95, "oxygen_bond_angstrom": 1.754, "share_of_its_oxygens_on_Si": 0.38, "share_of_its_oxygens_on_Hf": 0.38}, "Zr": {"effective_coordination_number": 4.95, "oxygen_bond_angstrom": 2.062, "share_of_its_oxygens_on_Si": 0.36, "share_of_its_oxygens_on_Hf": 0.56}}, "Si_O_Si_bridges": 41, "oxygens_on_one_Si": 13, "O_O_bonds": 0}, "structure_from_the_learned_potentials": {"cell_angstrom": [10.5, 10.5, 29.0], "elements": "O O O Si O Si Si Si Si O O O Si O O Si O O Si O Si O O Si O Si O Si O Si O O O O O Si O O Si O Si O O O O O O Si O O O O O O O Si O Si Si Si Si O Si O O O O O Si O O O O Hf O Hf Hf O O O O O O O O O Hf Hf O O O Hf O Hf O O O O Hf O Hf O O O Hf O Hf Hf O O O O Hf Hf Hf O Hf Hf O Hf O O O Hf Hf Hf O O O Hf O Hf O O O O O O O O Hf O O O O O O Zr Zr Zr Zr Zr Al O O Al O O O O O O O O O Zr O", "tags": "10100111100101111100001100001000111111010101001000010001111010110101010022122122122221112121112222212211211121221221111211112212122111212111122211111111111111111111111", "positions_angstrom": [[2.396, 5.114, 10.548], [8.64, 5.703, 7.518], [2.162, 9.721, 9.102], [5.654, 4.928, 6.708], [6.681, 10.021, 8.818], [5.411, 0.477, 8.691], [2.607, 2.701, 13.487], [2.532, 5.244, 12.185], [1.43, 4.724, 9.27], [6.353, 4.644, 8.155], [8.553, 8.902, 7.4], [1.913, 2.738, 14.965], [1.719, 0.686, 8.499], [7.788, 1.027, 10.991], [9.044, 5.411, 14.127], [8.948, 10.442, 11.385], [4.415, 9.89, 7.996], [10.417, 0.467, 11.687], [2.967, 1.622, 5.93], [2.766, 3.223, 5.619], [8.082, 9.222, 8.897], [2.188, 3.916, 7.988], [9.656, 5.974, 11.55], [1.426, 0.954, 11.438], [8.873, 7.211, 5.371], [7.969, 4.474, 8.365], [9.904, 9.843, 5.359], [2.728, 4.519, 6.572], [8.959, 3.557, 12.163], [0.227, 0.651, 5.9], [0.451, 7.987, 6.74], [4.494, 1.259, 5.436], [8.161, 4.551, 9.924], [9.164, 9.622, 9.965], [0.166, 3.984, 9.979], [3.412, 8.814, 8.655], [1.526, 1.489, 9.877], [7.326, 7.763, 9.344], [8.563, 2.838, 5.977], [2.557, 10.39, 11.914], [8.208, 5.837, 5.947], [5.194, 1.071, 10.184], [2.876, 1.287, 7.524], [6.166, 2.718, 12.167], [8.455, 3.114, 7.591], [5.592, 3.574, 5.843], [1.121, 5.292, 13.016], [9.53, 8.482, 6.186], [0.432, 0.506, 7.516], [6.58, 5.996, 5.9], [1.726, 0.815, 5.238], [1.59, 7.825, 15.751], [4.114, 5.325, 6.834], [0.811, 6.047, 8.527], [7.326, 1.817, 5.562], [10.152, 6.039, 13.104], [5.851, 0.103, 12.538], [0.07, 8.055, 15.146], [5.977, 7.911, 10.144], [1.43, 6.865, 7.275], [6.241, 1.297, 11.464], [1.761, 5.754, 6.124], [9.42, 4.467, 10.935], [1.549, 2.267, 12.362], [8.563, 4.352, 5.291], [6.078, 7.741, 11.666], [5.712, 1.647, 7.675], [4.472, 8.052, 9.679], [5.797, 2.002, 6.104], [8.408, 9.601, 12.628], [2.737, 7.598, 7.905], [9.898, 2.016, 5.596], [8.295, 3.085, 21.949], [9.769, 10.084, 23.333], [3.28, 9.045, 19.61], [9.77, 3.084, 23.334], [1.931, 8.334, 22.23], [7.837, 8.267, 20.09], [0.564, 4.832, 23.701], [3.044, 6.584, 21.946], [1.924, 1.323, 20.117], [5.765, 6.586, 21.752], [8.623, 1.335, 23.762], [3.372, 4.834, 23.76], [8.293, 6.587, 21.95], [4.304, 1.884, 19.762], [2.712, 3.091, 19.326], [0.75, 5.832, 18.851], [0.564, 8.335, 23.704], [6.806, 6.144, 17.405], [5.764, 10.084, 21.752], [4.668, 10.404, 19.839], [4.532, 4.16, 18.644], [7.552, 6.466, 19.266], [0.518, 3.083, 21.746], [5.813, 1.334, 23.709], [3.047, 3.084, 21.945], [8.624, 8.336, 23.762], [4.518, 3.083, 23.336], [1.343, 7.61, 18.592], [7.182, 1.335, 22.237], [3.371, 1.335, 23.759], [5.396, 0.122, 15.167], [10.111, 9.602, 15.205], [7.183, 4.835, 22.236], [7.217, 8.822, 15.5], [5.389, 4.445, 16.783], [8.497, 5.616, 16.218], [0.515, 10.083, 21.747], [2.657, 2.515, 17.397], [0.516, 6.585, 21.747], [8.625, 4.837, 23.761], [5.84, 9.48, 16.791], [7.18, 8.336, 22.239], [1.934, 4.832, 22.23], [7.352, 0.47, 17.319], [0.849, 3.284, 16.652], [2.583, 8.922, 17.79], [7.004, 4.811, 20.15], [4.515, 10.084, 23.337], [9.11, 1.193, 20.03], [6.647, 1.161, 20.058], [9.236, 5.877, 18.508], [0.246, 1.113, 19.096], [1.932, 1.335, 22.23], [9.769, 6.585, 23.333], [6.978, 3.305, 17.914], [5.813, 4.834, 23.706], [4.139, 5.49, 15.635], [4.516, 6.583, 23.336], [5.768, 3.083, 21.752], [7.951, 10.195, 19.3], [7.797, 1.704, 14.527], [0.596, 3.074, 18.697], [3.371, 8.334, 23.758], [2.037, 4.86, 20.067], [0.564, 1.335, 23.701], [1.329, 5.127, 17.128], [9.936, 1.545, 16.858], [4.222, 8.068, 16.776], [5.992, 3.068, 19.639], [3.043, 10.084, 21.946], [8.292, 10.085, 21.949], [5.812, 8.334, 23.711], [5.091, 2.637, 16.109], [4.748, 8.142, 13.929], [6.033, 9.318, 18.825], [7.94, 2.275, 16.474], [7.326, 3.868, 13.356], [3.92, 10.117, 13.4], [3.625, 1.325, 15.999], [3.42, 7.214, 15.16], [5.21, 6.785, 12.827], [9.404, 3.888, 16.435], [1.398, 10.492, 17.462], [10.283, 10.319, 16.739], [7.064, 4.242, 15.451], [9.618, 7.199, 16.107], [3.792, 1.641, 13.766], [2.896, 10.016, 15.041], [6.242, 5.44, 13.064], [0.023, 7.536, 13.608], [3.451, 6.509, 12.621], [4.165, 0.094, 17.612], [9.635, 9.829, 18.294], [7.278, 10.252, 14.151], [3.309, 4.013, 12.883]]}, "structure_after_r2SCAN": {"cell_angstrom": [10.5, 10.5, 29.0], "elements": "O O O Si O Si Si Si Si O O O Si O O Si O O Si O Si O O Si O Si O Si O Si O O O O O Si O O Si O Si O O O O O O Si O O O O O O O Si O Si Si Si Si O Si O O O O O Si O O O O Hf O Hf Hf O O O O O O O O O Hf Hf O O O Hf O Hf O O O O Hf O Hf O O O Hf O Hf Hf O O O O Hf Hf Hf O Hf Hf O Hf O O O Hf Hf Hf O O O Hf O Hf O O O O O O O O Hf O O O O O O Zr Zr Zr Zr Zr Al O O Al O O O O O O O O O Zr O", "tags": "10100111100101111100001100001000111111010101001000010001111010110101010022122122122221112121112222212211211121221221111211112212122111212111122211111111111111111111111", "positions_angstrom": [[2.43, 5.083, 10.485], [8.64, 5.703, 7.518], [2.146, 9.713, 9.096], [5.654, 4.928, 6.708], [6.681, 10.021, 8.818], [5.418, 0.488, 8.71], [2.669, 2.787, 13.476], [2.618, 5.334, 12.103], [1.433, 4.717, 9.258], [6.353, 4.644, 8.155], [8.553, 8.902, 7.4], [2.035, 2.896, 14.969], [1.719, 0.686, 8.499], [7.806, 1.064, 10.939], [9.175, 5.506, 14.074], [8.976, 10.498, 11.364], [4.406, 9.902, 8.031], [10.445, 0.539, 11.622], [2.967, 1.622, 5.93], [2.766, 3.223, 5.619], [8.082, 9.222, 8.897], [2.188, 3.916, 7.988], [9.672, 5.998, 11.47], [1.466, 1.007, 11.446], [8.873, 7.211, 5.371], [7.969, 4.474, 8.365], [9.904, 9.843, 5.359], [2.728, 4.519, 6.572], [9.028, 3.568, 12.152], [0.227, 0.651, 5.9], [0.451, 7.987, 6.74], [4.494, 1.259, 5.436], [8.163, 4.532, 9.921], [9.155, 9.612, 9.977], [0.166, 3.97, 9.944], [3.411, 8.809, 8.676], [1.59, 1.509, 9.872], [7.322, 7.754, 9.295], [8.563, 2.838, 5.977], [2.586, 10.436, 11.946], [8.208, 5.837, 5.947], [5.221, 1.121, 10.188], [2.876, 1.287, 7.524], [6.244, 2.759, 12.194], [8.455, 3.114, 7.591], [5.592, 3.574, 5.843], [1.207, 5.496, 12.912], [9.53, 8.482, 6.186], [0.432, 0.506, 7.516], [6.58, 5.996, 5.9], [1.726, 0.815, 5.238], [1.716, 7.729, 15.318], [4.114, 5.325, 6.834], [0.811, 6.047, 8.527], [7.326, 1.817, 5.562], [10.213, 6.178, 13.002], [5.887, 0.165, 12.537], [0.204, 8.201, 14.952], [5.994, 7.87, 10.138], [1.43, 6.865, 7.275], [6.278, 1.353, 11.458], [1.761, 5.754, 6.124], [9.445, 4.476, 10.913], [1.593, 2.317, 12.377], [8.563, 4.352, 5.291], [6.191, 7.704, 11.647], [5.712, 1.647, 7.675], [4.487, 8.049, 9.688], [5.797, 2.002, 6.104], [8.458, 9.726, 12.654], [2.737, 7.598, 7.905], [9.898, 2.016, 5.596], [8.658, 3.381, 21.97], [10.131, 10.38, 23.355], [3.629, 9.283, 19.794], [10.133, 3.38, 23.355], [2.294, 8.63, 22.252], [8.182, 8.527, 20.097], [0.927, 5.128, 23.722], [3.407, 6.88, 21.967], [2.222, 1.599, 20.112], [6.128, 6.882, 21.773], [8.986, 1.631, 23.783], [3.735, 5.13, 23.781], [8.656, 6.883, 21.971], [4.62, 2.161, 19.855], [3.028, 3.362, 19.348], [1.045, 6.045, 18.853], [0.926, 8.631, 23.726], [7.077, 6.319, 17.411], [6.127, 10.38, 21.774], [5.022, 10.701, 19.946], [4.809, 4.375, 18.632], [7.844, 6.729, 19.256], [0.881, 3.379, 21.767], [6.175, 1.63, 23.73], [3.409, 3.38, 21.967], [8.987, 8.632, 23.784], [4.881, 3.379, 23.357], [1.675, 7.816, 18.508], [7.544, 1.631, 22.259], [3.734, 1.631, 23.78], [5.532, 0.306, 15.212], [10.444, 9.781, 15.176], [7.546, 5.131, 22.257], [7.373, 9.033, 15.512], [5.617, 4.607, 16.748], [8.702, 5.811, 16.174], [0.878, 10.379, 21.768], [2.841, 2.683, 17.449], [0.879, 6.881, 21.768], [8.988, 5.133, 23.782], [6.108, 9.754, 16.885], [7.542, 8.632, 22.26], [2.296, 5.128, 22.252], [7.648, 0.675, 17.321], [1.118, 3.57, 16.668], [2.95, 9.206, 18.014], [7.349, 5.064, 20.144], [4.878, 10.38, 23.358], [9.456, 1.45, 20.007], [6.982, 1.44, 20.059], [9.536, 6.162, 18.511], [0.567, 1.424, 19.044], [2.295, 1.63, 22.251], [10.132, 6.881, 23.355], [7.192, 3.423, 17.875], [6.176, 5.129, 23.727], [4.45, 5.739, 15.616], [4.879, 6.879, 23.357], [6.13, 3.379, 21.773], [8.302, 10.439, 19.32], [7.949, 1.871, 14.56], [0.849, 3.414, 18.724], [3.734, 8.63, 23.779], [2.373, 5.14, 20.071], [0.926, 1.631, 23.723], [1.669, 5.386, 17.13], [10.27, 1.749, 16.84], [4.483, 8.307, 16.972], [6.303, 3.34, 19.661], [3.406, 10.38, 21.968], [8.655, 10.381, 21.971], [6.174, 8.63, 23.732], [5.12, 2.87, 16.034], [4.819, 8.21, 13.863], [6.34, 9.578, 18.9], [8.277, 2.473, 16.484], [7.437, 3.915, 13.384], [3.979, 10.18, 13.41], [3.77, 1.46, 16.037], [3.656, 7.491, 15.346], [5.276, 6.796, 12.828], [9.669, 4.124, 16.48], [1.737, 10.704, 17.459], [10.635, 10.497, 16.716], [7.302, 4.35, 15.48], [9.758, 7.412, 15.988], [3.815, 1.686, 13.776], [3.126, 9.993, 15.147], [6.329, 5.469, 13.122], [-0.08, 7.731, 13.415], [3.617, 6.558, 12.326], [4.458, 0.368, 17.714], [9.949, 10.067, 18.274], [7.35, 10.441, 14.162], [3.347, 4.095, 12.854]]}, "run_times": ["melt and quench of 2 cells with the learned potential PET-MAD, 64 runs (167 atoms): 2,811 to 7,148 s each on 4 vCPUs (AMD EPYC, Intel Xeon).", "r²SCAN relaxation, 128 runs (167 atoms): 130 to 963 s each on 16 vCPUs (AMD EPYC, Intel Xeon).", "HSE06 single point, 4 runs (167 atoms): 444 to 1,041 s each on 16 vCPUs (AMD EPYC, Intel Xeon)."]}